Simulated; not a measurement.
{"series": "Ions by the loss of NMe2 from MCp(NMe2)3, in the gas", "what_changes": "the central atom, M", "about": "These values are gathered from the members' own records, and the series may have further members that aren't given here. A pair of members is compared in the methods that have both. The methods disagree on it if two put it in opposite orders, each by more than any stated margin, and it's otherwise too close to tell if one is within that margin. Signs are counted likewise. A percentage is null where the mean size is within the margin. Agreement between methods doesn't show that they're right.", "quantities": [{"quantity": "the threshold at 0 K of dissociative attachment, with the electron on what is lost, in eV", "methods_and_checks": ["A threshold is the least energy that an electron has to bring for the parts at rest, with no barrier or resonance calculated, and a negative one means that the step gives out energy. Single points in PySCF, in a triple-zeta basis with diffuse functions (quadruple zeta for CCSD(T)), on ωB97X-D3(BJ) structures, with a shared spin–orbit shift and, unless the value is vertical, zero-point energy. A member may never have been made. Each ion has the lowest form that any start reached. Other isomers weren't searched for, and may lie lower. Thresholds of attachment aren't checked against measurements."], "members": [{"member": "e⁻ + TiCp(NMe2)3 → TiCp(NMe2)2 + NMe2⁻", "ωB97M-V": 2.14, "PBE0-D3(BJ)": 2.22, "r²SCAN-D4": 2.36, "B2GP-PLYP-D3(BJ)": 2.62}, {"member": "e⁻ + ZrCp(NMe2)3 → ZrCp(NMe2)2 + NMe2⁻", "ωB97M-V": 3.07, "PBE0-D3(BJ)": 3.01, "r²SCAN-D4": 2.93, "B2GP-PLYP-D3(BJ)": 3.21}, {"member": "e⁻ + HfCp(NMe2)3 → HfCp(NMe2)2 + NMe2⁻", "ωB97M-V": 3.46, "PBE0-D3(BJ)": 3.33, "r²SCAN-D4": 3.25, "B2GP-PLYP-D3(BJ)": 3.53}], "agreement": {"margin": 0.05, "all methods": {"on_each_member's_sign": {"agree": 3, "disagree": 0}, "on_each_pair's_order": {"agree": 3, "disagree": 0}}, "PBE0-D3(BJ) against ωB97M-V": {"on_each_member's_sign": {"agree": 3, "disagree": 0}, "on_each_pair's_order": {"agree": 3, "disagree": 0}, "mean_difference": -0.0367, "mean_absolute_difference_as_percent_of_the_mean_size": 3.1, "mean_absolute_difference_in_changes_between_members_as_percent_of_their_mean_size": 15.9}, "r²SCAN-D4 against ωB97M-V": {"on_each_member's_sign": {"agree": 3, "disagree": 0}, "on_each_pair's_order": {"agree": 3, "disagree": 0}, "mean_difference": -0.0433, "mean_absolute_difference_as_percent_of_the_mean_size": 6.6, "mean_absolute_difference_in_changes_between_members_as_percent_of_their_mean_size": 32.6}, "B2GP-PLYP-D3(BJ) against ωB97M-V": {"on_each_member's_sign": {"agree": 3, "disagree": 0}, "on_each_pair's_order": {"agree": 3, "disagree": 0}, "mean_difference": 0.23, "mean_absolute_difference_as_percent_of_the_mean_size": 8.0, "mean_absolute_difference_in_changes_between_members_as_percent_of_their_mean_size": 31.1}}}, {"quantity": "the threshold at 0 K of dissociative ionisation, in eV", "methods_and_checks": ["A threshold is the least energy that an electron has to bring for the parts at rest, with no barrier or resonance calculated, and a negative one means that the step gives out energy. Single points in PySCF, in a triple-zeta basis with diffuse functions (quadruple zeta for CCSD(T)), on ωB97X-D3(BJ) structures, with a shared spin–orbit shift and, unless the value is vertical, zero-point energy. A member may never have been made. Each ion has the lowest form that any start reached. Other isomers weren't searched for, and may lie lower. The check that follows covers only the members that are marked as within it. On 16 measured thresholds of dissociative ionisation (of halomethanes, three hydrides and three carbonyls), ωB97M-V is off by a mean of 0.25 eV (2.1%), which passes the limit of 3% that was set beforehand, as do its trends."], "members": [{"member": "e⁻ + ZrCp(NMe2)3 → ZrCp(NMe2)2⁺ + NMe2 + 2 e⁻", "ωB97M-V": 8.8, "PBE0-D3(BJ)": 8.62, "r²SCAN-D4": 8.56, "B2GP-PLYP-D3(BJ)": 8.81}, {"member": "e⁻ + HfCp(NMe2)3 → HfCp(NMe2)2⁺ + NMe2 + 2 e⁻", "ωB97M-V": 9.14, "PBE0-D3(BJ)": 8.95, "r²SCAN-D4": 8.92, "B2GP-PLYP-D3(BJ)": 9.15}], "agreement": {"margin": 0.05, "all methods": {"on_each_member's_sign": {"agree": 2, "disagree": 0}, "on_each_pair's_order": {"agree": 1, "disagree": 0}}, "PBE0-D3(BJ) against ωB97M-V": {"on_each_member's_sign": {"agree": 2, "disagree": 0}, "on_each_pair's_order": {"agree": 1, "disagree": 0}, "mean_difference": -0.185, "mean_absolute_difference_as_percent_of_the_mean_size": 2.1, "mean_absolute_difference_in_changes_between_members_as_percent_of_their_mean_size": 2.9}, "r²SCAN-D4 against ωB97M-V": {"on_each_member's_sign": {"agree": 2, "disagree": 0}, "on_each_pair's_order": {"agree": 1, "disagree": 0}, "mean_difference": -0.23, "mean_absolute_difference_as_percent_of_the_mean_size": 2.6, "mean_absolute_difference_in_changes_between_members_as_percent_of_their_mean_size": 5.9}, "B2GP-PLYP-D3(BJ) against ωB97M-V": {"on_each_member's_sign": {"agree": 2, "disagree": 0}, "on_each_pair's_order": {"agree": 1, "disagree": 0}, "mean_difference": 0.01, "mean_absolute_difference_as_percent_of_the_mean_size": 0.1, "mean_absolute_difference_in_changes_between_members_as_percent_of_their_mean_size": 0.0}}}, {"quantity": "the threshold at 0 K of dissociative attachment, with the electron on what remains, in eV", "methods_and_checks": ["A threshold is the least energy that an electron has to bring for the parts at rest, with no barrier or resonance calculated, and a negative one means that the step gives out energy. Single points in PySCF, in a triple-zeta basis with diffuse functions (quadruple zeta for CCSD(T)), on ωB97X-D3(BJ) structures, with a shared spin–orbit shift and, unless the value is vertical, zero-point energy. A member may never have been made. Each ion has the lowest form that any start reached. Other isomers weren't searched for, and may lie lower. Thresholds of attachment aren't checked against measurements."], "members": [{"member": "e⁻ + ZrCp(NMe2)3 → ZrCp(NMe2)2⁻ + NMe2", "note": "The triplet of ZrCp(NMe2)2⁻ lies too close to its singlet to be sure of its spin.", "ωB97M-V": 3.55, "PBE0-D3(BJ)": 3.41, "r²SCAN-D4": 3.29, "B2GP-PLYP-D3(BJ)": 3.56}, {"member": "e⁻ + HfCp(NMe2)3 → HfCp(NMe2)2⁻ + NMe2", "ωB97M-V": 3.94, "PBE0-D3(BJ)": 3.72, "r²SCAN-D4": 3.62, "B2GP-PLYP-D3(BJ)": 3.88}], "agreement": {"margin": 0.05, "all methods": {"on_each_member's_sign": {"agree": 2, "disagree": 0}, "on_each_pair's_order": {"agree": 1, "disagree": 0}}, "PBE0-D3(BJ) against ωB97M-V": {"on_each_member's_sign": {"agree": 2, "disagree": 0}, "on_each_pair's_order": {"agree": 1, "disagree": 0}, "mean_difference": -0.18, "mean_absolute_difference_as_percent_of_the_mean_size": 4.8, "mean_absolute_difference_in_changes_between_members_as_percent_of_their_mean_size": 20.5}, "r²SCAN-D4 against ωB97M-V": {"on_each_member's_sign": {"agree": 2, "disagree": 0}, "on_each_pair's_order": {"agree": 1, "disagree": 0}, "mean_difference": -0.29, "mean_absolute_difference_as_percent_of_the_mean_size": 7.7, "mean_absolute_difference_in_changes_between_members_as_percent_of_their_mean_size": 15.4}, "B2GP-PLYP-D3(BJ) against ωB97M-V": {"on_each_member's_sign": {"agree": 2, "disagree": 0}, "on_each_pair's_order": {"agree": 1, "disagree": 0}, "mean_difference": -0.025, "mean_absolute_difference_as_percent_of_the_mean_size": 0.9, "mean_absolute_difference_in_changes_between_members_as_percent_of_their_mean_size": 17.9}}}]}